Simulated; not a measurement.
{"formula": "SmPd2Al3", "space_group": "P6/mmm", "property": "the elastic constants, and the bulk, shear and Young's moduli, in a hybrid", "method": {"name": "small strains in a hybrid, starting from the crystal as relaxed in B3LYP", "program": "dft", "run_in": "B3LYP", "as_run": ["The DFT code strained the relaxed crystal in B3LYP. Its stresses are corrected for a coarse k-mesh by runs of r²SCAN. r²SCAN has next to no gap there, so a second coarse mesh checks that correction. With unscreened exchange a metal's shear constants may be further off."], "in_general": "The crystal is strained slightly along each independent direction, in the hybrid that relaxed it and its own magnetic order. Each cell's atoms are relaxed on a coarse k-mesh, and r²SCAN's change of stress on a fine one corrects for that, except in a magnetic or correlated insulator, or where a strain nearly closes r²SCAN's gap. The moduli are Hill's means at 0 K. The DFT code relaxes the crystal and each strained cell's atoms, and gives the stresses. Our own scripts combine them and fit the constants.", "caveats": ["Those differ slightly, which adds to the error of any difference between the runs, and can by itself fail a check.", "Our PAW files hold the 4f electrons of Sm in the core, as those of a trivalent ion, so its 4f moments and levels are left out unless a method treats that shell by name."]}, "caution": "Some of these results are doubtful; see the notes after them.", "values": {"bulk_modulus_in_GPa": 107, "shear_modulus_in_GPa": 55, "Young's_modulus_in_GPa": 142}, "structure": {"cell": {"a": 5.487, "c": 4.227}, "sites": [["Sm", "1a", 0, 0, 0], ["Pd", "2c", "1/3", "2/3", 0], ["Al", "3g", 0.5, 0, 0.5]], "relaxed_in": "B3LYP", "starting_structure": "a measured one from the Crystallography Open Database"}, "notes_on_the_results": {"notes": ["The DFT code strained the relaxed crystal in B3LYP. Its stresses are corrected for a coarse k-mesh by runs of r²SCAN. r²SCAN has next to no gap there, so a second coarse mesh checks that correction. With unscreened exchange a metal's shear constants may be further off.", "Elastic constants in GPa (atoms relaxed under strains of about 2%, x along a and y in the plane of a and b): C₁₁ = 167, C₁₂ = 67.0, C₁₃ = 73.3, C₃₃ = 213, C₄₄ = 58.5.", "A polycrystal, by Hill's mean: bulk modulus 107 GPa, shear modulus 55.3 GPa, Young's modulus 142 GPa, Poisson's ratio 0.28.", "With 189 k-points on the coarse mesh in place of 150, the bulk and shear moduli are 108 and 56.0 GPa, and single strains' stiffnesses move by up to 8%.", "Held at B3LYP's lattice and not its own, and with its atoms relaxed, r²SCAN gives a bulk modulus of 105 GPa and a shear modulus of 59.2 GPa."], "on_the_method": {"caveats": ["With 189 k-points on the coarse mesh in place of 150, the bulk and shear moduli are 108 and 56.0 GPa, and single strains' stiffnesses move by up to 8%."]}}, "run_times": {"this_calculation": ["r²SCAN relaxation in a fixed cell for the elastic constants, 5 runs (6 atoms, 2,704 k-points): from 7 s (1 step) to 42 s (3 steps) on 16 vCPUs, summing to 1.9 min.", "B3LYP relaxation in a fixed cell for the elastic constants, 4 runs (6 atoms, 150 k-points): from 19 s (1 step) to 3.1 min (2 steps) on 16 vCPUs, summing to 5.2 min.", "r²SCAN single point for the elastic constants, 8 runs (6 atoms): from 4 s (150 k-points) to 6 s (189 k-points) on 4 vCPUs (AMD EPYC), summing to 42 s.", "r²SCAN single point for the elastic constants, 2 runs (6 atoms, 2,704 k-points): 13 s each on 4 vCPUs (AMD EPYC).", "r²SCAN single point for the elastic constants, 2 runs (6 atoms, 2,704 k-points): 11 to 16 s each on 16 vCPUs (AMD EPYC).", "B3LYP single point for the elastic constants, 4 runs (6 atoms, 189 k-points): 16 to 52 s each on 16 vCPUs (AMD EPYC), summing to 2.2 min.", "Together these used 2.7 vCPU-hours."]}}